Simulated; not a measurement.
{"formula": "La2TcO5", "space_group": "I4/m", "property": "refractive index and optical absorption", "method": {"name": "r²SCAN by independent particles, moved to HSE06's gap, without excitons, local fields, phonons or spin–orbit coupling", "program": "dft", "known_error": "In our tests on 54 crystals with direct gaps over 1.2 eV, it missed the refractive index measured below the gap by 3% on average, while Abbe numbers were about a quarter too high, and absorption near the edge was often only half the measured."}, "notes": ["r²SCAN misplaces the f levels of La, so the transitions from or to them are unreliable.", "The onsets share the error of HSE06's gap. In our tests on 150 semiconductors to which it gave 1 to 4 eV, HSE06 missed the measured gap by 0.3 eV on average, and was up to about 1 eV too narrow in ionic ones.", "Coordinates of k are in the reciprocal axes of the conventional cell."], "caution": "Some of these results are doubtful; see the notes after them.", "values": {"refractive_index_at_long_wavelengths": 2.39, "electronic_permittivity": 5.71, "refractive_index_at_589_nm": 2.59, "refractive_index_at_589_nm_by_polarisation": {"across c": 2.56, "along c": 2.65}, "birefringence_at_long_wavelengths": 0.149, "birefringence_at_589_nm": 0.092, "abbe_number": null, "onset_of_direct_absorption_at_1_per_μm_eV": 1.96, "onset_above_band_gap_eV": 0.02, "onset_of_direct_absorption_at_10_per_μm_eV": 3.31, "direct_absorption_at_589_nm_per_μm": 2.6, "efficiency_of_an_ideal_solar_cell_0.5_μm_thick_by_direct_absorption_percent": 19.7}, "structure": {"cell": {"a": 8.953, "c": 5.957}, "sites": [["La", "8h", 0.1033, 0.3156, 0], ["Tc", "4e", 0, 0, 0.3166], ["O", "4d", 0, 0.5, 0.25], ["O", "16i", 0.0948, 0.8139, 0.2466]], "relaxed_in": "r²SCAN", "starting_structure": "a guess, made by putting other elements into another crystal's structure, and relaxing or resizing it with learned potentials"}, "ground_state": {"method": "r²SCAN", "program": "dft", "energy_above_hull_meV_per_atom": 0, "magnetic_order": "none"}, "notes_on_the_results": {"notes": ["Every transition is moved up by 0.95 eV, which makes the least direct gap 1.96 eV, as in HSE06. The band gap in HSE06 is 1.93 eV, and without phonons nothing is absorbed between the two.", "The transition across r²SCAN's least direct gap, at a point near k = (0, 0, 0.42), is weak: its Kane energy 2|p|²/m is 0.03 eV, as a mean over polarisations (0.05 across c and 0.00 along c). That is summed over the 2 transitions within about 0.03 eV of the lowest. The first transition at that point whose mean Kane energy is 1 eV or more lies 1.55 eV higher.", "The polarisations' onsets lie close together: their spread, from where one reaches 1 per μm to where all do, is 0.01 eV.", "Up to 9 eV, the mean ε₂, smoothed by 0.1 eV, has 5 peaks, of which the lowest in energy and the most prominent are 0.65 at 2.2 eV, 9.3 at 3.6 eV, 5.1 at 5.4 eV and 5.3 at 8.1 eV.", "Light of 589 nm lies above the direct gap, so the index there is the real part of a complex one, which we haven't tested and which can change fast with the wavelength. The mean index rises by 0.0286 from 656 to 486 nm, for an Abbe number of 55.4, which doesn't count, since the crystal absorbs at or near those wavelengths.", "Sunlight (AM1.5G) offers 16.1 mA/cm² above the band gap of 1.93 eV, of which a film 500 nm thick on a mirror, with no reflection at its front, absorbs 13.2. With only the radiative loss of a perfect absorber with that gap, a film's efficiency would be 19.7%.", "The remaining notes are on the crystal's structure and ground state.", "At its size, the gap in r²SCAN is typically 20 to 40% too narrow, by our tests, and can be under half the real one."]}, "run_times": {"this_property": ["HSE06 single point with band energies (16 atoms, 81 k-points, bands at 8 k-points): 28 s on 16 vCPUs (AMD EPYC).", "r²SCAN single point with independent-particle optics (16 atoms, 160 k-points, 80-point k-mesh for the optics, 176 bands, k·p interpolation between the k-points): 97 s on 4 vCPUs (Intel Xeon).", "r²SCAN single point with independent-particle optics (16 atoms, 160 k-points, 1 k-point for the optics, 80 empty bands): 45 s on 4 vCPUs (Intel Xeon).", "Together these used 17 vCPU-minutes."]}}